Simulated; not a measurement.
{"formula": "C5H5CuN6O", "space_group": "P2_1/c", "property": "band gap", "method": {"name": "HSE06, without phonons or spin–orbit coupling, but for the values that name the coupling", "program": "dft", "known_error": "In our tests on 80 compounds of Cu or Ag, HSE06 missed the measured gap by 0.35 eV on average, and was usually too narrow."}, "notes": ["HSE06's band edges were sought on its k-mesh, at points where the ground state's bands lie at or near their edges, and where its own levels pointed to a narrower gap. So a place that symmetry doesn't fix is usually taken from those bands, and is only rough.", "Coordinates of k are in the reciprocal axes of the conventional cell.", "The remaining notes are on the crystal's structure and ground state.", "r²SCAN makes azides too stable beside N₂. So an azide can seem stable though the real one would release energy by giving off N₂."], "structure": {"cell": {"a": 5.403, "b": 5.385, "c": 24.987, "beta": 98.64}, "sites": [["Cu", "4e", 0.0694, 0.1943, 0.2106], ["C", "4e", 0.0097, 0.7316, 0.6419], ["C", "4e", 0.0965, 0.1063, 0.3982], ["C", "4e", 0.3187, 0.5343, 0.3799], ["C", "4e", 0.3301, 0.5671, 0.5472], ["C", "4e", 0.4245, 0.1313, 0.9194], ["O", "4e", 0.2273, 0.1337, 0.0545], ["N", "4e", 0.0986, 0.0145, 0.849], ["N", "4e", 0.1887, 0.5773, 0.7666], ["N", "4e", 0.2353, 0.7355, 0.5109], ["N", "4e", 0.3137, 0.155, 0.4294], ["N", "4e", 0.3769, 0.1289, 0.7067], ["N", "4e", 0.4079, 0.609, 0.7795], ["H", "4e", -0.0004, 0.5644, 0.9054], ["H", "4e", 0.0663, 0.7021, 0.4872], ["H", "4e", 0.1846, 0.7235, 0.1672], ["H", "4e", 0.3281, 0.6048, 0.0063], ["H", "4e", 0.4118, 0.7077, 0.374]], "relaxed_in": "r²SCAN+rVV10", "starting_structure": "a measured one from the Crystallography Open Database"}, "values": {"band_gap_eV": 1.26, "gap_type": "indirect", "valence_top_at": "zone-boundary point k = (0.5, 0, 0)", "conduction_bottom_at": "zone-boundary point k = (0.5, 0.5, 0)", "least_direct_gap_eV": 1.35, "least_direct_gap_at": "near k = (0.5, 0.05, 0)", "band_gap_with_spin_orbit_eV": 1.25}, "ground_state": {"method": "r²SCAN+rVV10", "program": "dft", "energy_above_hull_meV_per_atom": 271, "band_gap_eV": 0.41, "magnetic_order": "none"}, "notes_on_the_results": {"notes": ["The gap with spin–orbit coupling is HSE06's, less the 0.01 eV that the coupling takes from the gap in r²SCAN on this structure.", "The remaining notes are on the crystal's structure and ground state.", "Its volume ends 8% smaller than in the measured structure from which it began. The calculation leaves out thermal and zero-point expansion."]}, "run_times": {"this_property": ["HSE06 single point with band energies (72 atoms, 25 k-points, bands at 8 k-points): 42 s on 32 vCPUs (AMD EPYC).", "r²SCAN single point, 2 runs (72 atoms): 8 s (18 k-points) and 19 s (60 k-points) on 16 vCPUs (AMD EPYC).", "r²SCAN single point with band energies, 3 runs (72 atoms, 30 k-points): from 13 s (bands at 10 k-points) to 36 s (bands at 74 k-points) on 16 vCPUs (AMD EPYC), summing to 73 s.", "r²SCAN+SOC single point with band energies (72 atoms, 24 k-points, with a search for the band edges over many further k-points): 64 s on 16 vCPUs (AMD EPYC).", "Together these used 66 vCPU-minutes.", "Of these, the runs added for a study of the band edges with spin–orbit coupling (methods run: r²SCAN, r²SCAN+SOC) used 44 vCPU-minutes.", "A calculation may also rest on runs that weren't added for it."]}}